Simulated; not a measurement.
{"material": "amorphous SiO₂/largely crystalline HfO₂ with an oxide layer of 75% Gd and 25% Ca", "family": "dipole layers between amorphous silica and largely crystalline hafnia", "design": {"dopant": "Gd", "codopant": "Ca", "share": 25}, "added_cations_1e14_per_cm2": {"Ca": 1.81, "Gd": 5.44}, "method": "Learned potentials made this structure. NEP89 quenched the two films, and PET-MAD relaxed them, and then, with every mass set to 25 u, melted the middle of the stack at 5000 K, held it at 3200 K for 4.5 ps, cooled it to 1400 K in 9 ps and then to 100 K, and relaxed it. r²SCAN in VASP at 420 eV (PAW, Γ point, dipole correction) then relaxed it for up to 12 steps, towards 0.12 eV/Å. Atoms tagged 0 stayed where the potentials put them, and those tagged 2 moved as one body. A threshold shift is the vacuum step of a blank, which is the same stack with a layer of HfO₂, less this stack's. The learned potential is poor for open 4f shells, so it melted Y in place of Gd, and only the DFT relaxation tells the two apart. There Gd is trivalent, with its 4f electrons held in the core, so their levels are left out of the gap. Our DFT code has no PAW file of Eu, Gd or Yb with 4f in the core, so VASP calculated these cells. The undoped ones are our DFT code's.", "check_against_measurements": "This method missed its check: for six elements, differences between mean shifts were 0.32 V off, where 0.25 was allowed and predicting no change gives 0.44. That supports a large change's direction, and not its size. The other quantities are unchecked. No measured shift was compared for Ca. Measured with Gd alone, in other stacks: about −0.35 V from a cap of unknown dose, though +0.11 V without the gate's silicon overlayer (Caraveo-Frescas et al., Applied Physics Letters, 2012).", "limits": "There is no silicon channel, gate metal or fixed charge, and the layer was put at the interface by hand. The potentials have no explicit long-range electrostatics. PET-MAD's energies favour large dipoles more than r²SCAN's do, so it probably exaggerates differences between layers. The slab's free faces can set its gap. The melt's height is fixed by an assumed volume for each oxide, which the added thickness mostly repeats.", "note": "This is one small glass. Its step scatters from glass to glass by 0.6 to 1.2 V, depending on the layer, so only the mean of many is a prediction. A state's shares are of its weight inside VASP's PAW spheres, and another division would give other shares.", "zero_of_the_shifts": "The blank only adds HfO₂ to HfO₂, which should shift nothing, yet its vacuum step lies 0.26 ± 0.05 V from that of the stack with no layer, for an unknown cause. So the zero of these shifts is unsure by about that much, and those from the blank were mostly more negative than the measured ones.", "threshold_shift_of_all_cells_V": {"mean": -0.67, "standard_error": 0.079, "cells": 127, "mean_from_the_stack_with_no_layer": -0.409}, "r2SCAN": {"vacuum_step_hafnia_less_silica_eV": -0.928, "slab_gap_eV": 4.05, "highest_filled_state_shares": {"Si": 0.02, "O": 0.93, "Hf": 0.0, "Gd": 0.04, "Ca": 0.01}, "lowest_empty_state_shares": {"Si": 0.03, "O": 0.25, "Hf": 0.34, "Gd": 0.36, "Ca": 0.01}, "threshold_shift_V": -0.477, "largest_force_left_eV_per_angstrom": 0.539, "dopants": {"Ca": {"effective_coordination_number": 4.6, "oxygen_bond_angstrom": 2.305, "share_of_its_oxygens_on_Si": 0.4, "share_of_its_oxygens_on_Hf": 0.6}, "Gd": {"effective_coordination_number": 5.3, "oxygen_bond_angstrom": 2.278, "share_of_its_oxygens_on_Si": 0.29, "share_of_its_oxygens_on_Hf": 0.75}}, "Si_O_Si_bridges": 44, "oxygens_on_one_Si": 8, "O_O_bonds": 0}, "structure_from_the_learned_potentials": {"cell_angstrom": [10.5, 10.5, 29.0], "elements": "Si O Si O O Si Si O Si O O O O Si O Si O O O O Si O Si O O Si Si Si O O O O Si O O Si O O O Si O O O Si O Si O O O O O O O Si Si O O O O O O O Si Si Si O Si O O Si O O O Hf O O O Hf Hf O Hf O O O O O O O O O O Hf O O O Hf O O O Hf O O O O O Hf O O O Hf O Hf O Hf Hf O Hf O O O O O Hf Hf O Hf Hf O O O Hf O Hf Hf O O Hf O O O Hf O Hf Hf O O Gd Gd O Gd Ca O Gd Gd O Ca O O O O O Gd O", "tags": "0000110001101111111110100001111010101101010011010100110011100000000011001221112122121221222111111121221122212212212212111222111122122112212221111111111111111111111", "positions_angstrom": [[4.75, 7.036, 8.63], [2.42, 5.132, 5.884], [0.911, 1.338, 6.149], [9.968, 1.146, 5.38], [8.629, 0.496, 12.114], [7.272, 5.619, 9.264], [4.015, 5.354, 6.262], [6.361, 6.863, 8.84], [9.177, 10.267, 5.813], [10.02, 7.995, 9.485], [4.78, 0.736, 12.602], [8.077, 5.046, 7.983], [5.237, 4.841, 14.392], [4.327, 1.402, 11.199], [6.289, 4.517, 9.88], [0.489, 8.08, 12.774], [3.528, 4.456, 9.928], [7.916, 9.085, 10.501], [4.655, 0.891, 9.643], [2.026, 8.801, 9.514], [1.991, 4.646, 9.444], [4.184, 5.686, 7.871], [2.9, 8.244, 10.786], [8.884, 2.545, 8.095], [4.571, 6.675, 5.474], [6.017, 2.934, 6.237], [1.333, 4.062, 6.478], [8.262, 0.194, 10.548], [1.676, 7.644, 11.782], [3.72, 6.832, 13.867], [3.707, 9.215, 11.69], [9.097, 10.41, 7.453], [1.705, 2.782, 11.859], [2.568, 8.235, 5.493], [5.078, 2.846, 11.322], [8.727, 3.839, 7.122], [0.29, 9.704, 13.182], [7.143, 1.012, 9.712], [7.56, 3.459, 6.032], [8.878, 7.774, 10.555], [10.188, 4.301, 6.484], [6.205, 7.187, 13.258], [1.618, 2.688, 5.643], [0.97, 7.788, 8.846], [1.442, 6.2, 9.171], [10.005, 0.716, 12.977], [4.386, 8.223, 7.57], [0.417, 1.869, 12.32], [6.209, 0.022, 7.489], [9.679, 0.624, 9.845], [0.701, 8.116, 7.311], [10.209, 9.089, 5.293], [1.217, 3.873, 10.696], [4.917, 4.314, 10.734], [6.171, 10.5, 5.859], [0.667, 1.459, 7.749], [8.236, 6.304, 10.384], [4.876, 5.401, 11.899], [3.978, 7.244, 10.032], [5.818, 1.536, 5.398], [7.659, 10.104, 5.283], [1.819, 3.884, 7.999], [4.148, 8.184, 5.947], [5.887, 1.155, 8.599], [1.2, 8.951, 6.007], [4.926, 4.071, 5.844], [9.696, 1.158, 8.339], [5.078, 9.391, 5.358], [2.394, 3.429, 13.2], [5.062, 6.076, 13.339], [1.77, 10.483, 6.019], [5.759, 2.565, 7.808], [8.463, 10.305, 16.779], [4.262, 2.585, 23.293], [0.262, 9.589, 21.704], [6.744, 4.306, 20.067], [6.667, 6.052, 18.044], [5.358, 9.458, 19.54], [6.928, 7.835, 22.19], [3.749, 2.172, 18.564], [4.265, 6.084, 23.292], [3.119, 0.836, 23.714], [9.378, 7.944, 19.449], [5.561, 7.833, 23.662], [1.433, 0.966, 16.15], [0.264, 6.087, 21.704], [5.513, 9.588, 21.706], [9.121, 2.749, 17.911], [0.31, 4.335, 23.659], [8.038, 2.585, 21.901], [8.041, 6.085, 21.899], [2.93, 4.106, 18.332], [0.906, 9.588, 17.911], [6.036, 1.949, 15.363], [4.211, 4.288, 19.881], [5.27, 6.094, 19.548], [2.721, 1.701, 11.199], [1.406, 0.841, 19.949], [8.369, 4.335, 23.712], [10.485, 6.096, 19.669], [5.51, 2.586, 21.706], [3.121, 7.836, 23.714], [3.651, 3.803, 16.309], [9.543, 5.818, 17.83], [0.259, 2.584, 21.701], [9.514, 2.584, 23.289], [3.118, 4.336, 23.717], [6.97, 9.568, 14.403], [5.56, 4.334, 23.662], [9.517, 9.584, 23.292], [6.216, 0.808, 20.002], [9.514, 6.084, 23.289], [0.312, 0.836, 23.661], [7.977, 4.398, 18.28], [1.677, 4.335, 22.188], [2.791, 9.586, 21.902], [2.253, 0.832, 18.035], [5.513, 6.085, 21.705], [6.153, 9.316, 17.679], [1.352, 7.738, 20.015], [1.489, 4.691, 19.778], [8.371, 0.837, 23.716], [4.264, 9.585, 23.291], [6.927, 0.835, 22.191], [6.691, 7.898, 20.014], [10.41, 9.649, 19.682], [5.977, 3.784, 15.951], [6.274, 3.192, 17.872], [2.788, 2.586, 21.903], [2.792, 6.084, 21.902], [5.45, 2.644, 19.609], [5.561, 0.837, 23.663], [1.677, 0.834, 22.187], [10.367, 6.232, 16.0], [3.624, 9.937, 18.477], [8.039, 9.586, 21.908], [1.679, 7.835, 22.188], [1.217, 2.744, 18.045], [8.37, 7.832, 23.716], [0.312, 7.836, 23.66], [6.927, 4.335, 22.188], [9.369, 4.359, 19.917], [6.498, 0.037, 15.996], [10.301, 2.515, 19.568], [9.333, 0.771, 19.744], [3.769, 5.953, 18.077], [10.309, 2.594, 16.096], [4.921, 9.136, 13.48], [0.396, 7.245, 14.151], [2.7, 5.02, 14.738], [3.813, 1.616, 14.499], [1.533, 6.772, 16.72], [7.838, 7.93, 17.912], [10.268, 9.801, 15.883], [4.543, 10.178, 15.348], [8.119, 7.81, 13.91], [9.684, 1.087, 14.514], [4.2, 7.79, 19.826], [9.528, 7.748, 12.059], [9.043, 7.78, 15.974], [7.86, 4.398, 16.116], [2.684, 7.915, 18.27], [0.564, 4.467, 15.347]]}, "structure_after_r2SCAN": {"cell_angstrom": [10.5, 10.5, 29.0], "elements": "Si O Si O O Si Si O Si O O O O Si O Si O O O O Si O Si O O Si Si Si O O O O Si O O Si O O O Si O O O Si O Si O O O O O O O Si Si O O O O O O O Si Si Si O Si O O Si O O O Hf O O O Hf Hf O Hf O O O O O O O O O O Hf O O O Hf O O O Hf O O O O O Hf O O O Hf O Hf O Hf Hf O Hf O O O O O Hf Hf O Hf Hf O O O Hf O Hf Hf O O Hf O O O Hf O Hf Hf O O Gd Gd O Gd Ca O Gd Gd O Ca O O O O O Gd O", "tags": "0000110001101111111110100001111010101101010011010100110011100000000011001221112122121221222111111121221122212212212212111222111122122112212221111111111111111111111", "positions_angstrom": [[4.75, 7.036, 8.63], [2.42, 5.132, 5.884], [0.911, 1.338, 6.149], [9.968, 1.146, 5.38], [8.544, 0.538, 12.101], [7.28, 5.621, 9.275], [4.015, 5.354, 6.262], [6.361, 6.863, 8.84], [9.177, 10.267, 5.813], [10.047, 7.972, 9.53], [4.334, 1.012, 12.706], [8.077, 5.046, 7.983], [5.484, 5.476, 14.299], [4.125, 1.382, 11.12], [6.282, 4.531, 9.885], [0.64, 8.24, 12.814], [3.494, 4.517, 9.944], [8.029, 9.024, 10.666], [4.617, 0.922, 9.577], [2.03, 8.879, 9.371], [1.986, 4.695, 9.405], [4.184, 5.686, 7.871], [2.987, 8.513, 10.633], [8.884, 2.545, 8.095], [4.571, 6.675, 5.474], [6.017, 2.934, 6.237], [1.333, 4.062, 6.478], [8.267, 0.153, 10.531], [1.822, 8.022, 11.746], [3.739, 7.193, 13.545], [3.777, 9.687, 11.309], [9.097, 10.41, 7.453], [1.605, 2.887, 11.693], [2.568, 8.235, 5.493], [5.001, 2.802, 11.205], [8.727, 3.839, 7.122], [0.175, 9.85, 13.156], [7.127, 0.926, 9.71], [7.56, 3.459, 6.032], [8.976, 7.688, 10.648], [10.188, 4.301, 6.484], [6.158, 7.634, 12.774], [1.618, 2.688, 5.643], [0.97, 7.788, 8.846], [1.479, 6.243, 9.134], [9.93, 0.881, 12.892], [4.386, 8.223, 7.57], [0.311, 1.988, 12.16], [6.209, 0.022, 7.489], [9.677, 0.598, 9.843], [0.701, 8.116, 7.311], [10.209, 9.089, 5.293], [1.088, 4.016, 10.605], [4.897, 4.305, 10.723], [6.171, 10.5, 5.859], [0.667, 1.459, 7.749], [8.263, 6.265, 10.418], [4.848, 5.411, 11.88], [4.005, 7.361, 10.036], [5.818, 1.536, 5.398], [7.659, 10.104, 5.283], [1.819, 3.884, 7.999], [4.148, 8.184, 5.947], [5.887, 1.155, 8.599], [1.2, 8.951, 6.007], [4.926, 4.071, 5.844], [9.696, 1.158, 8.339], [5.078, 9.391, 5.358], [2.286, 3.568, 13.012], [5.128, 6.46, 13.072], [1.77, 10.483, 6.019], [5.759, 2.565, 7.808], [8.257, 10.565, 16.536], [4.177, 3.128, 23.005], [0.177, 10.132, 21.416], [6.639, 4.823, 19.803], [6.523, 6.472, 17.72], [5.256, 9.976, 19.321], [6.843, 8.378, 21.902], [3.64, 2.762, 18.231], [4.18, 6.626, 23.004], [3.034, 1.378, 23.427], [9.319, 8.477, 19.145], [5.476, 8.376, 23.374], [1.451, 1.473, 15.885], [0.179, 6.63, 21.416], [5.428, 10.13, 21.418], [9.041, 3.209, 17.696], [0.224, 4.878, 23.371], [7.953, 3.128, 21.613], [7.956, 6.628, 21.611], [2.805, 4.698, 18.026], [0.861, 10.14, 17.687], [5.84, 2.366, 15.195], [4.111, 4.838, 19.552], [5.196, 6.604, 19.26], [2.557, 1.827, 10.928], [1.319, 1.417, 19.695], [8.284, 4.878, 23.424], [10.478, 6.645, 19.279], [5.425, 3.129, 21.418], [3.036, 8.379, 23.426], [3.506, 4.323, 15.947], [9.147, 6.403, 17.608], [0.174, 3.127, 21.414], [9.429, 3.127, 23.001], [3.033, 4.879, 23.429], [6.604, 9.958, 14.276], [5.475, 4.877, 23.374], [9.432, 10.127, 23.005], [6.096, 1.346, 19.712], [9.428, 6.627, 23.002], [0.227, 1.379, 23.373], [7.881, 4.866, 18.079], [1.592, 4.878, 21.9], [2.706, 10.129, 21.614], [2.186, 1.386, 17.818], [5.428, 6.628, 21.417], [5.936, 9.737, 17.461], [1.281, 8.32, 19.781], [1.422, 5.139, 19.566], [8.286, 1.38, 23.429], [4.179, 10.128, 23.003], [6.842, 1.378, 21.903], [6.614, 8.39, 19.73], [10.335, 10.164, 19.441], [5.981, 4.229, 15.725], [6.201, 3.652, 17.635], [2.703, 3.129, 21.616], [2.706, 6.627, 21.614], [5.313, 3.173, 19.337], [5.476, 1.38, 23.376], [1.592, 1.377, 21.899], [10.186, 6.569, 15.885], [3.527, 10.54, 18.389], [7.954, 10.128, 21.62], [1.594, 8.378, 21.9], [1.107, 3.269, 17.742], [8.285, 8.375, 23.428], [0.226, 8.379, 23.372], [6.841, 4.878, 21.9], [9.326, 4.904, 19.608], [6.226, 0.46, 15.856], [10.248, 3.053, 19.315], [9.278, 1.294, 19.489], [3.733, 6.505, 17.748], [10.18, 3.05, 15.836], [4.63, 9.441, 13.437], [0.923, 7.481, 14.221], [2.545, 5.399, 14.29], [3.504, 2.032, 14.56], [1.023, 6.968, 17.288], [7.727, 8.415, 17.639], [10.192, 10.177, 15.78], [4.273, 10.546, 15.349], [7.973, 8.564, 13.457], [9.577, 1.352, 14.378], [4.116, 8.292, 19.594], [9.734, 7.64, 12.128], [9.044, 8.17, 15.461], [7.913, 4.701, 15.86], [2.639, 8.446, 18.033], [0.49, 4.917, 15.125]]}, "run_times": ["melt and quench of 2 cells with the learned potential PET-MAD, 64 runs (163 atoms): 2,271 to 5,568 s each on 4 vCPUs (AMD EPYC, Intel Xeon).", "r²SCAN relaxation in VASP, 127 runs (163 atoms): 936 to 10,244 s each on 16 vCPUs (AMD EPYC, Intel Xeon).", "HSE06 single point in VASP, 4 runs (163 atoms): 1,462 to 2,427 s each on 16 vCPUs (AMD EPYC, Intel Xeon)."]}